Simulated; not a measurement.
{"formula": "Ti4MoBi", "space_group": "C2/m", "property": "relaxed structure and formation energy", "method": {"name": "r²SCAN", "program": "dft", "known_error": "On alloys and other crystals with few anions or none in our tests, it missed measured formation enthalpies by 0.05 eV per atom and volumes by 1.5% on average. Its competing phases and elements may have used any of our builds. Put on one zero, their energies agreed within 0.13 meV per atom in nine of ten, but about one magnetic run in fifty ended in another state."}, "notes": ["A learned potential took the relaxation's first steps, and DFT finished it. No distortion of lower symmetry was looked for, except any that an order of spins or orbitals brings, so the crystal may be unstable against one.", "The values with spin–orbit coupling rest on a further run, with no atom moved. All the others leave it out. In our tests on four compounds of Pb, formation energies lay 0.12 eV per atom below measured enthalpies on average without the coupling, and 0.03 below with it.", "The hull is built from a list of measured and predicted phases of these elements, in the same method. Most of those were relaxed by a learned potential and then loosely by DFT, which in a few left the potential's cell as it was.", "In our tests the cohesive energies of 22 transition metals missed by 0.4 eV per atom on average, and a compound carries its elements' errors in proportion.", "Without spin–orbit coupling, which lowers free atoms of Tl, Pb, Bi and Po, the cohesive energy is too high.", "The states at the Fermi level are averaged over about 0.1 eV.", "A label such as Ti1 counts that element's sites, in the structure's order.", "The formation energy is relative to ω-Ti (lower in r²SCAN than its usual form), bcc Mo and rhombohedral Bi.", "Our list of phases has no other structure of this formula, so none was compared."], "structure": {"cell": {"a": 10.214, "b": 3.462, "c": 6.36, "beta": 108.72}, "sites": [["Ti", "4i", 0.3337, 0, 0.6915], ["Ti", "4i", 0.3372, 0, 0.1481], ["Mo", "2a", 0, 0, 0], ["Bi", "2c", 0, 0, 0.5]], "relaxed_in": "r²SCAN", "before_relaxation": {"source": "a calculated one from the Alexandria database", "space_group": "C2/m", "cell": {"a": 10.217, "b": 3.461, "c": 6.441, "beta": 109}, "sites": [["Ti", "4i", 0.3337, 0, 0.6942], ["Ti", "4i", 0.3372, 0, 0.1471], ["Mo", "2a", 0, 0, 0], ["Bi", "2c", 0, 0, 0.5]]}}, "values": {"formation_energy_eV_per_atom": -0.13, "energy_above_hull_meV_per_atom": 38, "cohesive_energy_eV_per_atom": 4.57, "band_gap_eV": 0.0, "states_at_fermi_level_per_eV_per_atom": 0.54, "unenhanced_sommerfeld_coefficient_mJ_per_K2_per_mol_of_atoms": 1.27, "density_g_per_cm3": 7.74, "volume_Å3_per_atom": 17.75, "magnetic_order": "none", "formation_energy_with_spin_orbit_eV_per_atom": -0.11, "band_gap_with_spin_orbit_eV": 0.0, "states_at_fermi_level_with_spin_orbit_per_eV_per_atom": 0.54, "dimensions_of_bonding": 3, "is_polar": false, "nearest_neighbours_Å": {"Ti–Ti": 2.75, "Ti–Mo": 2.76, "Ti–Bi": 2.89}, "neighbours": {"Ti1": "2 Mo at 2.76 Å, 9 Ti at 2.87 to 3.47 Å and 3 Bi (2 at 2.95 and 1 at 3.23 Å)", "Ti2": "9 Ti at 2.75 to 3.47 Å, 3 Mo (2 at 2.77 and 1 at 3.27 Å) and 2 Bi at 2.89 Å", "Mo": "10 Ti (4 at 2.76, 4 at 2.77 and 2 at 3.27 Å) and 2 Bi at 3.18 Å", "Bi": "10 Ti (4 at 2.89, 4 at 2.95 and 2 at 3.23 Å) and 2 Mo at 3.18 Å"}, "shortest_distances_of_other_pairs_Å": {"Mo–Mo": 3.46, "Bi–Bi": 3.46}, "lowest_mixture_of_other_formulas": [{"formula": "Ti2Bi", "space_group": "I4/mmm", "share_of_atoms": 0.5, "formation_energy_eV_per_atom": -0.248, "structure_is_from": "the Materials Project"}, {"formula": "Ti2Mo", "space_group": "C2/m", "share_of_atoms": 0.5, "formation_energy_eV_per_atom": -0.087, "structure_is_by_analogy": true}], "energy_above_that_mixture_meV_per_atom": 38}, "notes_on_the_results": {"notes": ["No lower state came from starting with parallel or opposed spins."]}, "run_times": {"relaxation_and_ground_state": ["The learned potential PET-MAD, first guess at the structure, which DFT may not use (6 atoms): 13 s on 4 vCPUs (AMD EPYC).", "r²SCAN single point, 7 runs (6 atoms): from 10 s (100 k-points, spin-polarised) to 24 s (288 k-points, spin-polarised, light settings) on 4 vCPUs (AMD EPYC), summing to 1.8 min.", "r²SCAN single point, 4 runs (12 atoms, 144 k-points, spin-polarised, light settings): 13 to 18 s each on 16 vCPUs (AMD EPYC), summing to 60 s.", "r²SCAN relaxation (6 atoms, 392 k-points, 6 steps): 10 s on 16 vCPUs (AMD EPYC).", "r²SCAN single point with band energies (6 atoms, 450 k-points, bands at 516 k-points): 9 s on 16 vCPUs (AMD EPYC).", "r²SCAN single point with density of states (6 atoms, 225 k-points, 1,800-point k-mesh for the density of states): 9 s on 16 vCPUs (AMD EPYC).", "r²SCAN+SOC single point with density of states (6 atoms, 225 k-points, 1,800-point k-mesh for the density of states): 26 s on 16 vCPUs (AMD EPYC).", "Together these used 39 vCPU-minutes."]}}